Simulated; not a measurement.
{"material": "amorphous B₅₇N₃₈H₅ at 3.420 g/cm³", "nominal_atomic_percent": {"B": 57.0, "H": 5.0, "N": 38.0}, "how_its_cells_were_made": "Learned potentials (NEPs) cooled 6 melts of about 103 atoms (starting temperature 4000 K) at 35 to 560 K/ps, at the stated density. Of several coolings of each, the amorphous one of lowest energy was annealed by the learned potential PET-MAD. The amorphous ones were 5 from NEP89. VASP, in r²SCAN+rVV10 without spin, then relaxed each glass's atoms at 0 K. Springs hindered gas molecules from forming while it was hot. The density is an input. So fast a quench leaves far more dangling bonds than a real film has, and the composition may really crystallise or unmix.", "remarks": ["Some of these results are doubtful; see the notes after them."], "cell": "Number 5 of 5. One cell's values scatter about the glass's.", "atoms_in_the_cell": {"B": 60, "H": 6, "N": 40}, "structure": {"method": "A learned potential's quench, last relaxed in r²SCAN+rVV10 by our DFT code.", "cubic_cell_side_angstrom": 8.387, "positions_angstrom": {"B": [[1.51, 0.26, 3.82], [0.97, 4.55, 0.16], [0.86, 3.64, 2.83], [8.28, 4.7, 7.31], [2.8, 6.81, 3.68], [5.05, 7.74, 2.86], [4.02, 1.4, 0.99], [6.93, 2.41, 4.49], [3.58, 0.02, 5.14], [4.07, 2.96, 4.66], [2.54, 2.02, 4.46], [8.06, 5.57, 1.86], [5.52, 4.71, 0.05], [3.47, 6.06, 1.75], [3.46, 5.26, 7.09], [7.65, 7.1, 2.67], [1.78, 7.16, 5.79], [7.79, 3.25, 6.55], [7.25, 5.94, 7.51], [0.79, 1.5, 7.28], [4.69, 7.31, 0.46], [7.04, 0.83, 7.5], [4.0, 3.89, 2.67], [1.0, 2.46, 4.99], [7.93, 3.57, 0.1], [3.23, 3.74, 0.79], [3.1, 2.22, 6.0], [2.21, 8.12, 1.32], [6.14, 2.26, 8.34], [2.16, 4.61, 4.65], [0.81, 7.99, 7.74], [4.64, 0.43, 3.92], [5.77, 2.04, 5.86], [6.52, 6.58, 4.61], [1.75, 4.93, 2.38], [4.81, 6.09, 6.55], [2.31, 0.71, 7.47], [2.66, 2.17, 2.86], [5.53, 5.82, 2.34], [0.48, 6.57, 3.92], [5.25, 1.94, 4.0], [3.08, 6.75, 7.71], [7.03, 1.34, 2.23], [5.48, 0.5, 5.26], [4.68, 0.58, 6.99], [7.91, 8.25, 1.18], [8.11, 0.24, 5.4], [1.46, 2.16, 0.88], [7.96, 4.48, 4.3], [5.85, 4.45, 5.84], [4.2, 2.99, 7.31], [1.32, 5.32, 6.86], [7.35, 1.34, 0.67], [7.04, 6.43, 0.75], [8.37, 5.89, 6.2], [4.59, 5.28, 4.0], [0.41, 1.21, 3.21], [2.11, 3.28, 6.94], [3.12, 0.72, 3.51], [6.51, 3.66, 2.32]], "H": [[6.81, 8.37, 4.11], [7.53, 6.87, 6.76], [6.97, 7.65, 0.48], [1.17, 6.46, 0.95], [6.24, 0.01, 7.39], [5.84, 0.47, 1.21]], "N": [[7.88, 5.87, 4.79], [0.83, 7.8, 4.82], [6.3, 6.8, 3.11], [8.28, 0.35, 6.89], [8.18, 1.59, 4.57], [3.16, 7.01, 0.79], [3.36, 0.87, 6.38], [6.76, 2.18, 6.91], [5.37, 5.75, 5.12], [6.46, 3.61, 0.68], [4.74, 1.78, 8.08], [4.59, 7.48, 7.37], [2.34, 7.99, 2.84], [7.79, 4.35, 2.71], [3.05, 7.08, 5.09], [3.75, 2.64, 1.84], [0.99, 5.52, 1.28], [4.13, 4.2, 8.12], [6.41, 2.33, 3.06], [2.38, 4.59, 6.21], [5.98, 5.24, 7.14], [2.02, 7.61, 7.15], [7.06, 3.73, 5.2], [4.85, 3.21, 6.01], [1.21, 2.26, 2.36], [4.93, 0.06, 1.42], [5.38, 4.48, 2.83], [5.53, 6.06, 0.9], [3.55, 4.24, 4.12], [3.13, 4.74, 1.82], [7.75, 0.18, 2.67], [0.81, 7.92, 0.74], [2.6, 1.0, 0.6], [0.93, 3.79, 4.35], [0.81, 2.66, 6.41], [0.15, 2.12, 0.2], [6.72, 8.05, 5.08], [4.12, 6.46, 2.98], [1.99, 3.41, 0.11], [1.76, 5.78, 3.67]]}}, "density": {"method": "It's an input.", "g_per_cm3": 3.42}, "pressure": {"method": "The static pressure at that density, in r²SCAN+rVV10 by our DFT code.", "known_error": "It was within 1.5 GPa of VASP's in 19 films. It depends on the quench, and isn't a prediction of a deposited film's stress.", "caution": "Some of these results are doubtful; see the notes after them.", "gpa": 46.6, "notes_on_the_results": {"caution": ["At this density the quenched network is strongly compressed, so the values below aren't those of a film that is free of stress."]}}, "thermal_conductivity": {"method": "Calculated by the harmonic theory of Allen and Feldman, in r²SCAN+rVV10 without spin, by our plane-wave PAW DFT code. That relaxed the cell's atoms again at its volume, to 0.003 eV/Å, and found its force constants by perturbation theory, at 500 eV and the k-point (¼, ¼, ¼). They were interpolated to 4×4×4 wavevectors, with the long-ranged forces of the Born charges. A mode's diffusivity sums its couplings to the others by the heat flux, and we gave that sum's delta function a Gaussian's standard deviation of 2.7 meV, which is four spacings of the lower half of the modes. The modes have Bose–Einstein statistics, and the structure is frozen at every temperature. Anharmonicity, the long free paths of sound waves, any electrons' heat and a film's interfaces are left out.", "known_error": "It failed its check, and can read far too low. For 17 films of silicon nitride, silicon and carbon at room temperature, it gave a median 0.7 of the measured value, and 0.4 to 1.0 for eight in ten. It told them apart no better than one constant does. Hydrogenated silicon came out at a third of the measured value, and a bulk diamond-like carbon at under a tenth. Three carbon films read 0.8 to 1.5 at room temperature, and 0.4 to 0.9 at 100 K.", "cautions": ["Some of these results are doubtful; see the notes after them."], "at_300_k_w_per_m_k": 2.41, "along_x_y_and_z_at_300_k_w_per_m_k": [2.35, 2.3, 2.58], "by_temperature_w_per_m_k": {"100 K": 0.515, "150 K": 1.02, "200 K": 1.54, "250 K": 2.01, "300 K": 2.41, "400 K": 3.01, "500 K": 3.4, "600 K": 3.66}, "notes_on_the_results": {"cautions": ["In this cell, halving or doubling the Gaussian changes the value at 300 K by 19%.", "In this cell, halving or doubling the Gaussian changes the value at 100 K by 54%."]}}, "dielectric_response": {"method": "Perturbation theory in r²SCAN+rVV10 by our DFT code, on a shifted 2×2×2 mesh, with the ions' part from the harmonic modes at Γ. One soft mode can dominate that part in a cell.", "known_error": "These weren't checked against measurements, and defect levels in a quenched cell's gap can inflate them. In 16 cells the electronic constant was a median 7% above that of a method in VASP, and the static one 11%.", "electronic_dielectric_constant": 6.63, "static_dielectric_constant": 10.2, "mean_born_charges_e": {"B": 1.4, "H": 0.26, "N": -2.13}}, "notes_on_the_results": {"remarks": ["1 of the 6 melts ended with crystallites or stacked layers, and is left out."]}, "run_times": ["r²SCAN+rVV10 relaxation, perturbation theory with a field and Allen–Feldman sums in our DFT code (106 atoms): 358 s on 16 vCPUs (AMD EPYC)."]}